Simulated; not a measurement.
{"formula": "ScSb3Te6", "space_group": "R-3m", "property": "band gap", "method": {"name": "HSE06, without phonons or spin–orbit coupling, but for the values that name the coupling", "program": "dft"}, "notes": ["The change that spin–orbit coupling makes to the gap is from HSE06 made self-consistent with it.", "In our tests on 16 gaps under 4 eV, HSE06 with the coupling was 0.2 eV narrower than measured on average, and it can be 1 eV narrower in an ionic crystal.", "Coordinates of k are in the reciprocal axes of the conventional cell."], "structure": {"cell": {"a": 8.486, "c": 31.159}, "sites": [["Sc", "6c", 0, 0, 0.3897], ["Sb", "18h", 0.166, 0.834, 0.9348], ["Te", "3a", 0, 0, 0], ["Te", "6c", 0, 0, 0.2133], ["Te", "9e", 0.5, 0, 0], ["Te", "18h", 0.1575, 0.8425, 0.5524]], "relaxed_in": "r²SCAN+rVV10", "starting_structure": "an ordered model of a disordered alloy, made by putting other elements into a structure from the Materials Project or the Crystallography Open Database and relaxing it with the learned potential PET-OMat"}, "values": {"band_gap_eV": 0.98, "gap_type": "indirect", "valence_top_at": "zone-boundary point k = (0, 0.5, 1)", "conduction_bottom_at": "Γ", "least_direct_gap_eV": 1.1, "least_direct_gap_at": "Γ", "band_gap_with_spin_orbit_eV": 0.86, "least_direct_gap_with_spin_orbit_eV": 0.94}, "ground_state": {"method": "r²SCAN+rVV10", "program": "dft", "energy_above_hull_meV_per_atom": 8, "band_gap_eV": 0.7, "band_gap_with_spin_orbit_eV": 0.62, "magnetic_order": "none"}, "notes_on_the_results": {"on_the_method": {"known_error": "In our tests on 27 semiconductors to which it gave under 1 eV, HSE06 missed the measured gap by 0.2 eV on average."}}, "run_times": {"this_property": ["HSE06 single point with band energies (20 atoms, 25 k-points, bands at 4 k-points): 46 s on 32 vCPUs (AMD EPYC).", "HSE06 single point (20 atoms, 2×2×2 k-mesh): 16 s on 16 vCPUs (AMD EPYC).", "HSE06+SOC single point (20 atoms, 2×2×2 k-mesh): 65 s on 32 vCPUs (AMD EPYC).", "Together these used 63 vCPU-minutes."]}}